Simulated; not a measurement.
{"formula": "WRh3Ir2", "space_group": "Pmmn", "property": "Bader charges", "method": {"name": "r²SCAN, with Bader's analysis of the density", "program": "our DFT code", "known_error": "In our tests on over 100 crystals, our DFT code's and VASP's mean charges of an element differed by 0.01 e in the median, and by about 0.3 e at most, in perchlorates, where our DFT code's match a calculation with all the electrons."}, "notes": ["A Bader charge is not an oxidation state: in a salt it's usually smaller, and in an alloy it also counts how the atoms share the space.", "Our own script averages the atoms' charges, and gives any maximum of the density on a bond between two like atoms of a non-metal or metalloid to those atoms.", "Electrons between the atoms, as in an electride, count as an atom's unless the density has a maximum there.", "The values leave out spin–orbit coupling."], "structure": {"origin_choice": 2, "cell": {"a": 4.355, "b": 8.24, "c": 4.734}, "sites": [["W", "2a", 0.25, 0.25, 0.0829], ["Rh", "2b", 0.25, 0.75, 0.5858], ["Rh", "4e", 0.25, 0.0842, 0.5795], ["Ir", "4e", 0.25, 0.5823, 0.0898]], "relaxed_in": "r²SCAN", "starting_structure": "a calculated one from the Alexandria database"}, "values": {"mean_charges_e": {"W": 1.21, "Rh": -0.11, "Ir": -0.44}, "mean_basin_volumes_Å3": {"W": 12.5, "Rh": 13.7, "Ir": 15.6}}, "ground_state": {"method": "r²SCAN", "program": "our DFT code", "energy_above_hull_meV_per_atom": 48, "magnetic_order": "none"}, "run_times": {"this_property": ["Our DFT code, r²SCAN single point with Bader charges (12 atoms, 540 k-points): 16 s on 16 vCPUs (Intel Xeon)."]}}